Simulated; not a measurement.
{"conductor": "NiSi2 (fluorite)", "boundary": "Σ3 (111)[1-10] symmetric tilt boundary", "disorientation_deg": 60, "series": ["The resistance of grain boundaries in NiSi2 (fluorite): symmetric tilt about [1-10]", "The resistance of grain boundaries in NiSi2 (fluorite): symmetric tilt about [11-2]", "The resistance of grain boundaries in NiSi2 (fluorite): twist on (111)", "The resistance of grain boundaries in NiSi2 (fluorite): the misorientation of the (111) twin, on other planes through [1-10]", "The resistance of the Σ3 (111)[1-10] symmetric tilt boundary in cubic conductors"], "method": "Landauer transmission at zero bias between two semi-infinite perfect crystals, from plane-wave PAW DFT in our DFT code, in r²SCAN, PBEsol and LAK (the meta-GGA of Lebeda, Aschebrock and Kümmel), all on one structure. The junction's potential comes from a slab of 50 atoms, with about 15 Å or more of each crystal, k-points that span 38 Å or more, a Gaussian smearing of 0.1 eV and no search for lower electronic states. The program then solved that slab again with Fermi–Dirac occupations at 300 K, on k-points that it chose for an error of 1% in the resistance (154 inequivalent ones in r²SCAN, where the table of runs counts the first run's). Each crystal's potential comes from a bulk run of its own. The plane waves fade out smoothly around 480 eV in r²SCAN, 360 eV in PBEsol and 570 eV in LAK. The conductance per area, G, is averaged over the electrons' energies at 300 K, with the atoms at rest, and is summed over 492 inequivalent k-points in r²SCAN, which the program refined. With G₁ and G₂ the perfect crystals' ballistic conductances, the specific resistance is 1/G − (1/G₁ + 1/G₂)/2, a formula that takes the arriving electrons' directions to be randomised. 1 fΩ m² is 10⁻¹⁵ Ω m².", "structure_found_by": "The clean boundary is flat, ordered and at 0 K. 7,980 trials on interatomic potentials, ranked by the learned potential PET-MAD, proposed its forms, at the crystal's own composition. r²SCAN relaxed the best in a periodic bicrystal, whose boundaries are about 16 Å apart, and this is the lowest that ended soundly, or the simplest that ties with it. It was then set between two perfect crystals at r²SCAN's lattice, which were held at the offset of that bicrystal's grains, and r²SCAN relaxed the 23 Å between them again, in a slab with about 7 Å or more of each.", "tests": "On 15 ordered grain boundaries in 11 conductors, 25 Å of each crystal in the slab changed the resistance by at most 0.5%. Relaxing a region about 10 Å thicker around each of those boundaries changed its resistance by at most 2%. As a second code, SIESTA with TBtrans repeated 200 of our smaller ordered boundaries in PBEsol, on the same structures and by the same formula. Of those, 95 had a guest, and 183 were drawn at random. It gave no result on 2 more. Our DFT code's whole resistance differed from SIESTA's by a median 1.3%, and by at most 20%.", "lab_check": "We found no usable measurement of the resistance of a boundary or fault in such a compound. On elemental metals' clean boundaries this method missed its lab check, as in earlier studies, since real polycrystals resisted up to several times as much.", "results": {"r²SCAN": {"specific_resistance_fOhm_m2": 4.64, "conductance_per_fOhm_m2": 0.1566, "perfect_crystal's_ballistic_conductance_per_fOhm_m2": 0.573, "percent_of_channels_reflected": 72.7, "program's_estimate_of_the_k_sum's_error_in_the_conductance_percent": 0.7}, "PBEsol": {"specific_resistance_fOhm_m2": 3.8, "conductance_per_fOhm_m2": 0.1842, "perfect_crystal's_ballistic_conductance_per_fOhm_m2": 0.613, "percent_of_channels_reflected": 69.9, "program's_estimate_of_the_k_sum's_error_in_the_conductance_percent": 0.7}, "LAK": {"specific_resistance_fOhm_m2": 5.23, "conductance_per_fOhm_m2": 0.142, "perfect_crystal's_ballistic_conductance_per_fOhm_m2": 0.551, "percent_of_channels_reflected": 74.2, "program's_estimate_of_the_k_sum's_error_in_the_conductance_percent": 0.6}}, "range_across_methods_as_percent_of_their_mean": 31.4, "resistivity_that_one_such_boundary_across_a_line_every_10_nm_would_add_uOhm_cm": {"r²SCAN": 46.4, "PBEsol": 38.0, "LAK": 52.3}, "copper_calculated_likewise": {"boundary": "Σ5 (210)[001] symmetric tilt boundary", "specific_resistance_fOhm_m2": {"r²SCAN": 0.142, "PBEsol": 0.14, "LAK": 0.146}, "this_boundary's_over_that": {"r²SCAN": 33, "PBEsol": 27, "LAK": 36}}, "the_boundary": {"about": "In r²SCAN, for the clean boundary in the periodic bicrystal. A bond joins unlike atoms within 2.92 Å. An atom is disturbed if its neighbours lie, as a root mean square, over a tenth of the shortest bond from their places in either grain.", "lattice_constants_A": [5.386, 5.386, 5.386], "energy_J_m2": 0.639, "excess_volume_A3_per_A2": 0.82, "repeat's_area_A2": 12.6, "the_boundary's_plane_is": "a mirror", "disturbed_atoms_per_nm2": 47.8, "net_bonds_missing_per_nm2": 15.9, "shortest_distances_A": {"bicrystal": {"Ni–Ni": 3.75, "Ni–Si": 2.23, "Si–Si": 2.4}, "bulk": {"Ni–Ni": 3.81, "Ni–Si": 2.33, "Si–Si": 2.69}}}, "its_electrons": {"method": "r²SCAN", "percent_reflected_at_0.15_eV_below_the_Fermi_level_at_it_and_0.15_eV_above": [71, 73, 74], "least_and_most_Bader_charge_e": {"between_the_crystals": {"Ni": [-1.01, -0.98], "Si": [0.29, 0.61]}, "in_the_lower_crystal": {"Ni": -0.99, "Si": 0.49}}}, "structure": {"repeat_in_the_plane_A": [[3.8085, 0.0, 0.0], [1.9043, 3.2983, 0.0]], "lower_crystal": {"fills_the_heights_below_A": 4.685, "vectors_A": [[1.9043, -3.2983, 0.0], [3.8085, 0.0, 0.0], [1.9043, -1.0994, 3.1097]], "atoms_A": [["Ni", 1.904, 0.0, 8.184], ["Si", 1.904, 0.0, 10.516], ["Si", 1.904, 0.0, 15.18]]}, "atoms_between_A": [["Ni", 3.809, 1.099, 5.079], ["Si", 1.904, 0.0, 5.857], ["Si", 3.809, 1.099, 7.409], ["Ni", 1.904, 0.0, 8.187], ["Si", 1.904, 2.199, 8.96], ["Si", 1.904, 0.0, 10.538], ["Ni", 1.904, 2.199, 11.261], ["Si", 3.809, 1.099, 12.061], ["Si", 1.904, 2.199, 13.716], ["Ni", 3.809, 1.099, 14.287], ["Si", 1.904, 0.0, 15.174], ["Si", 1.904, 0.0, 17.56], ["Ni", 3.809, 1.099, 18.447], ["Si", 1.904, 2.199, 19.018], ["Si", 3.809, 1.099, 20.673], ["Ni", 1.904, 2.199, 21.473], ["Si", 1.904, 0.0, 22.196], ["Si", 1.904, 2.199, 23.775], ["Ni", 1.904, 0.0, 24.547], ["Si", 3.809, 1.099, 25.325], ["Si", 1.904, 0.0, 26.877], ["Ni", 3.809, 1.099, 27.655]], "upper_crystal": {"fills_the_heights_above_A": 28.049, "vectors_A": [[-1.9043, 3.2983, 0.0], [-3.8085, 0.0, 0.0], [-1.9043, 1.0994, 3.1097]], "atoms_A": [["Ni", 1.904, 0.0, 24.551], ["Si", 1.904, 0.0, 26.883], ["Si", 1.904, 0.0, 31.547]]}}, "run_times": ["r²SCAN relaxation between two leads, in our DFT code (36 atoms): 12 s on 16 vCPUs (AMD EPYC).", "r²SCAN transmission in our DFT code (50 atoms): 161 s on 32 vCPUs (AMD EPYC).", "PBEsol transmission in our DFT code (50 atoms): 124 s on 32 vCPUs (AMD EPYC).", "LAK transmission in our DFT code (50 atoms): 223 s on 32 vCPUs (AMD EPYC)."]}